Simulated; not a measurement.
{"formula": "ZrO2", "space_group": "P4_2/nmc", "property": "a dopant's or impurity's charge states, levels and formation energy", "of": {"defect": "Er on Zr's site"}, "series": ["Guests on Zr's site in ZrO2 (P4_2/nmc)", "Er on Zr's site in different crystals"], "results": {"r²SCAN": {"method": {"name": "r²SCAN supercell at one k-point, searched from several starting structures in PBEsol, corrected for its size, and set against HSE06's band edges, with the energies of the states that are stable or nearly so from a larger supercell of 144 atoms, with the 4f electrons of Er held in the core, as many as Er³⁺ has", "program": "VASP 6.6.1 for the supercells and the alignment of the band edges, and our DFT code for the host's permittivities, gap in HSE06 and competing phases, with our own scripts for the search, the relaxations and the size correction", "known_error": "As it's run here, 23 levels of single acceptors were 0.20 eV from measured ones on average, or 48% of their mean depth, and mostly too deep. It gave no value for 1 more, which may be the harder ones. The tests of the method as it's run here weren't blind: the calculation, and our rules for which values count, were refined after results on those cases had been seen, though nothing was fitted to them. With earlier builds and no larger supercell, a blind test missed our pass mark on 15 acceptors, whose depths were 0.20 eV from measured ones on average (75% of the mean depth), and mostly too large. Any level at which the 4f shell of Er gains or loses an electron is missing, and so is any charge that needs one. Formation energies were checked only for 8 interstitial 3d metals in Si, and were 0.43 eV (16%) from measured ones on average, and mostly too low.", "formation_energies": "They are VASP's, all raised by 0.33 eV, which is our DFT code's difference from it on single points at a charge of −1, each with its own elements. That is because VASP's PAW files here are lighter. The codes' difference can change with the guest's valence and bonds, so at another charge most of that shift may not apply."}, "values": {"host_band_gap_in_HSE06_eV": 5.71, "stable_charges": [1, -1], "transition_levels": [{"charges": "+1/-1", "above_valence_band_eV": 1.38, "below_conduction_band_eV": 4.33}], "formation_energy_with_fermi_level_at_valence_band_top_eV": {"+1": -0.01, "-1": 2.76}, "formation_energy_with_fermi_level_in_mid_gap_eV": -0.1, "growth_for_these_energies": {"favours_the_defect": "most", "chemical_potentials_from_elements_at_0_K_eV": {"Er": -8.15, "Zr": -8.96}, "in_equilibrium_with": ["O₂ gas at 1000 K and 1 bar", "solid Er₄Zr₃O₁₂ from the Materials Project"]}, "further_charges_may_be_stable": true}, "bader_charges": {"method": "Bader's partition of r²SCAN's density in our DFT code, on VASP's structures and spins, in units of e. They are usually much smaller than formal charges.", "by_the_cell's_charge": {"+1": {"guest": 2.24, "atom_that_it_replaces": 2.7, "nearest_neighbours": [{"element": "O", "count": 8, "mean_charge": -1.28, "in_the_perfect_crystal": -1.35}]}, "−1": {"guest": 2.22, "atom_that_it_replaces": 2.7, "nearest_neighbours": [{"element": "O", "count": 8, "mean_charge": -1.37, "in_the_perfect_crystal": -1.35}]}}}, "second_code": {"method": "Our DFT code repeated the stable states in r²SCAN as single points on VASP's structures and spins, with its own PAW files and its own energies of the elements. It then searched each for a lower electronic state, with the spin free and the atoms held. The structures, the band edges, any change in a larger supercell and any hydrogen-like estimate are taken from the first calculation, so those aren't checked.", "levels_above_valence_band": {"(+1/−1)": {"VASP_eV": 1.38, "dft_eV": 1.41, "difference_as_percent_of_the_gap": 0.4}}, "formation_energy_from_the_elements_in_mid_gap": {"VASP_eV": 0.39, "dft_eV": 0.72, "difference_as_percent": 86.8}, "search_by_charge": {"+1": "It found no state more than 0.05 eV lower.", "−1": "It found no state more than 0.05 eV lower."}}}, "HSE06": {"method": {"name": "HSE06 supercell at one k-point, with the atoms relaxed from where r²SCAN left them after a search in PBEsol, and corrected for its size, with r²SCAN's changes of energy in a larger supercell of 144 atoms, with the 4f electrons of Er held in the core, as many as Er³⁺ has", "program": "Our DFT code, after the semilocal runs in VASP 6.6.1, with our own scripts for the search, the relaxations and the size correction", "known_error": "As it's run here, 22 levels of single acceptors were 0.12 eV from measured ones on average, or 29% of their mean depth. It gave no value for 2 more, which may be the harder ones. The tests of the method as it's run here weren't blind: the calculation, and our rules for which values count, were refined after results on those cases had been seen, though nothing was fitted to them. Any level at which the 4f shell of Er gains or loses an electron is missing, and so is any charge that needs one."}, "values": {"host_band_gap_eV": 5.71, "stable_charges": [1, -1], "transition_levels": [{"charges": "+1/-1", "above_valence_band_eV": 1.52, "below_conduction_band_eV": 4.18}], "further_charges_may_be_stable": true}}, "DD-RSH-CAM": {"method": {"name": "DD-RSH-CAM supercell at one k-point, with the atoms relaxed from where r²SCAN left them after a search in PBEsol, and corrected for its size, with r²SCAN's changes of energy in a larger supercell of 144 atoms, with the 4f electrons of Er held in the core, as many as Er³⁺ has", "program": "Our DFT code, after the semilocal runs in VASP 6.6.1, with our own scripts for the search, the relaxations and the size correction", "known_error": "As it's run here, 20 levels of single acceptors were 0.53 eV from measured ones on average, or 122% of their mean depth, and mostly too deep. We count that as a miss. It gave no value for 4 more, which may be the harder ones. The tests of the method as it's run here weren't blind: the calculation, and our rules for which values count, were refined after results on those cases had been seen, though nothing was fitted to them. Any level at which the 4f shell of Er gains or loses an electron is missing, and so is any charge that needs one."}, "values": {"host_band_gap_eV": 6.64, "stable_charges": [1, -1], "transition_levels": [{"charges": "+1/-1", "above_valence_band_eV": 2.16, "below_conduction_band_eV": 4.48}], "further_charges_may_be_stable": true}}}, "formation_energy_from_the_elements_in_mid_gap": {"about": "The guest comes from its element at 0 K, and any atom that it replaces returns to its own, so no compound limits their chemical potentials. The Fermi level is in the middle of HSE06's gap, and each method has its own lowest charge there. The elements have r²SCAN's structures and magnetic orders in each method, but for weak moments and moves worth under 0.05 eV, and any change that r²SCAN found in a larger supercell is added in each. Unless it's noted otherwise, the r²SCAN and rev-vdW-DF2 values are VASP's, shifted by our DFT code's difference from it on single points in r²SCAN. The HSE06 value comes from the same code and supercells as its levels, with no dispersion forces. The rev-vdW-DF2 value comes from single points in VASP on r²SCAN's structures and spins, at each charge within 0.5 eV of the lowest in r²SCAN. HSE06's and rev-vdW-DF2's formation energies haven't been checked against measurements. HSE06's value rests on elemental Zr, and a hybrid is poorly suited to a metal with partly filled d bands. The shift of VASP's values is 0.33 eV upwards. The 4f electrons of Er are held in the core, in the metal too, which may move all these values alike by some tenths of an eV.", "r²SCAN": {"program": "VASP, shifted towards our DFT code", "charge": -1, "energy_eV": 0.72}, "HSE06": {"program": "our DFT code", "charge": -1, "energy_eV": 0.78, "by_charge_with_fermi_level_at_valence_band_top_eV": {"+1": 0.59, "−1": 3.64}}, "rev-vdW-DF2": {"program": "VASP, shifted towards our DFT code", "charge": -1, "energy_eV": 0.61}, "agreement": {"on_the_sign": "they agree", "spread_eV": 0.17, "spread_as_percent_of_the_mean_size": 24}}, "explaining_quantities": {"about": "These are for the first supercell, and the charges that came out stable, except those whose energy is only an estimate. Each functional relaxes from the last one's structure, and stops once it's predicted to gain under 8 meV more (16 in r²SCAN, after its first step), so distances may be a few hundredths of an Å off its own minimum, or still the last one's. One k-point can split bonds that should be equal, by as much as 6% for a soft centre in a narrow gap, and so a splitting of that size doesn't show a real distortion. A guest's move off its site may be false too. Orbitals are Kohn–Sham ones at the supercell's one k-point, which misses the band edges, and count from that functional's own valence-band top with no correction for the cell's charge, so they aren't transition levels. The nearest atoms needn't all be bonded.", "host_band_edges_on_r²SCAN's_structure_with_the_mean_potentials_aligned": {"r²SCAN": {"valence_band_top_eV": 0.0, "conduction_band_bottom_eV": 4.59}, "HSE06": {"valence_band_top_eV": -0.72, "conduction_band_bottom_eV": 4.99}}, "host_static_permittivity_in_r²SCAN_principal_values": [18.0, 76.2, 76.2], "r²SCAN": {"moments_and_shares": "within VASP's atomic spheres", "nearest_atoms_of_the_replaced_atom_Å": {"O": [2.08, 2.08, 2.08, 2.08, 2.39, 2.39, 2.39, 2.39]}, "by_charge": {"+1": {"no_atom_moved_in_this_functional": true, "nearest_atoms_Å": {"O": [2.18, 2.19, 2.21, 2.23, 2.34, 2.4, 2.46, 2.46]}, "guest_off_its_site_Å": 0.1, "largest_move_of_a_host_atom_Å": 1.15, "the_cell's_moment_μB": 0, "highest_filled_orbital": {"eV": 0.02, "percent_on_the_guest": 1}, "lowest_empty_orbital": {"eV": 4.11, "percent_on_the_guest": 3}}, "-1": {"no_atom_moved_in_this_functional": true, "nearest_atoms_Å": {"O": [2.41, 2.41, 2.42, 2.42]}, "guest_off_its_site_Å": 0.0, "largest_move_of_a_host_atom_Å": 0.13, "the_cell's_moment_μB": 0, "highest_filled_orbital": {"eV": -0.05, "percent_on_the_guest": 0}, "lowest_empty_orbital": {"eV": 4.74, "percent_on_the_guest": 0}}}}, "HSE06": {"moments_and_shares": "Hirshfeld's and Voronoi's, in our DFT code", "nearest_atoms_of_the_replaced_atom_Å": {"O": [2.07, 2.07, 2.07, 2.07, 2.4, 2.4, 2.4, 2.4]}, "by_charge": {"+1": {"nearest_atoms_Å": {"O": [2.22, 2.23, 2.27, 2.36, 2.41, 2.46, 2.46]}, "guest_off_its_site_Å": 0.08, "largest_move_of_a_host_atom_Å": 1.13, "the_cell's_moment_μB": 0, "highest_filled_orbital": {"eV": -0.01, "percent_on_the_guest": 0}, "lowest_empty_orbital": {"eV": 5.77, "percent_on_the_guest": 1}}, "-1": {"nearest_atoms_Å": {"O": [2.22, 2.22, 2.22, 2.22, 2.43, 2.43, 2.43, 2.43]}, "guest_off_its_site_Å": 0.0, "largest_move_of_a_host_atom_Å": 0.16, "the_cell's_moment_μB": 0, "highest_filled_orbital": {"eV": -0.07, "percent_on_the_guest": 0}, "lowest_empty_orbital": {"eV": 5.89, "percent_on_the_guest": 0}}}}, "DD-RSH-CAM": {"moments_and_shares": "Hirshfeld's and Voronoi's, in our DFT code", "nearest_atoms_of_the_replaced_atom_Å": {"O": [2.06, 2.06, 2.06, 2.06, 2.41, 2.41, 2.41, 2.41]}, "by_charge": {"+1": {"nearest_atoms_Å": {"O": [2.22, 2.23, 2.27, 2.37, 2.42, 2.47, 2.47]}, "guest_off_its_site_Å": 0.08, "largest_move_of_a_host_atom_Å": 1.13, "the_cell's_moment_μB": 0, "highest_filled_orbital": {"eV": -0.03, "percent_on_the_guest": 0}, "lowest_empty_orbital": {"eV": 6.74, "percent_on_the_guest": 1}}, "-1": {"nearest_atoms_Å": {"O": [2.22, 2.22, 2.23, 2.23, 2.44, 2.44, 2.44, 2.44]}, "guest_off_its_site_Å": 0.0, "largest_move_of_a_host_atom_Å": 0.17, "the_cell's_moment_μB": 0, "highest_filled_orbital": {"eV": -0.07, "percent_on_the_guest": 0}, "lowest_empty_orbital": {"eV": 6.83, "percent_on_the_guest": 0}}}}}, "structure": {"host": {"relaxed_in": "r²SCAN", "relaxed_by": "our DFT code", "origin_choice": 2, "cell": {"a": 3.601, "c": 5.227}, "sites": [["Zr", "2a", 0.75, 0.25, 0.75], ["O", "4d", 0.25, 0.25, 0.0532]], "starting_structure": "a calculated one from the Materials Project"}, "defect_in_r²SCAN": {"supercell_vectors_Å": [[3.601, 7.202, -5.227], [3.601, 7.202, 5.227], [7.202, -3.601, -5.227]], "the_16_nearest_atoms_from_the_guest_by_charge_Å": {"+1": [["O", -0.07, 1.88, 1.1], ["O", 1.83, 0.04, -1.2], ["O", -0.11, -1.9, 1.12], ["O", -1.96, 0.0, -1.06], ["O", 1.81, -0.07, 1.48], ["O", -0.08, -1.81, -1.57], ["O", -1.92, 0.04, 1.54], ["O", -0.05, 1.9, -1.56], ["O", -1.98, 0.03, -2.55], ["Zr", 1.72, 1.71, 2.54], ["Zr", 1.7, -1.66, -2.63], ["Zr", 3.55, -0.02, -0.04], ["Zr", -0.1, -3.56, -0.04], ["Zr", -0.04, 3.61, -0.01], ["Zr", 1.74, -1.85, 2.59], ["Zr", -1.88, -1.77, 2.57]], "-1": [["O", 0.0, 1.88, 1.13], ["O", -1.89, 0.0, -1.13], ["O", 0.0, -1.89, 1.13], ["O", 1.89, 0.0, -1.13], ["O", 1.83, 0.0, 1.57], ["O", 0.0, 1.83, -1.57], ["O", -0.01, -1.83, -1.57], ["O", -1.83, 0.0, 1.58], ["Zr", 0.01, 3.58, 0.0], ["Zr", -0.01, -3.59, 0.0], ["Zr", -3.59, 0.01, 0.0], ["Zr", 3.59, -0.01, 0.0], ["Zr", 1.8, 1.78, -2.61], ["Zr", 1.8, -1.78, -2.61], ["Zr", 1.78, 1.8, 2.62], ["Zr", -1.8, 1.78, -2.62]]}}}, "notes": {"on all the methods": ["Charges from +1 to −1 were calculated, in a supercell of 60 atoms whose images lie 9.6 Å apart. There, at one mean-value k-point, away from Γ, VASP relaxed 41 defect structures with PBEsol, and then, with r²SCAN, the best at each charge that the defect held. A relaxation stops, often at its first step in the second functional, once it is predicted to gain under 4 meV more in the first or 8 meV in the second (16 after its first step), and that gain is counted. One that runs out of steps may have up to 50 meV left. The size correction (after Kumagai and Oba) uses a static permittivity of 18 to 76 by axis. Of the structures in PBEsol, 16 began from random distortions, at charges of +1 and −1, and ten of these came to no usable end. Where PBEsol left other forms near the best there, the lowest few were relaxed in r²SCAN too. Next, one in PBEsol began from the best structure of a nearby charge. Last, at +1, nine in PBEsol began with two of the host's O atoms joined, which led to a lower state at a charge of +1. That stage, with its finds carried to nearby charges, lowered the first supercell's own state by 0.40 eV at +1.", "The 4f electrons of Er are held in the core, so any band edge, level or trapping that they would bring is left out.", "The search didn't go past a charge of +1, at which two O are bonded to each other. Such a state can often take a further hole, so a higher charge may be stable.", "This Er has no valence electron left to give once the defect's charge is −1, so at +1 the further holes are on the host's atoms.", "Only the nearest neighbours are listed, so longer bonds may be left out.", "Every value leaves out spin–orbit coupling, which in r²SCAN hardly changes the host's gap.", "The host was relaxed with its symmetry kept. On a coarser k-mesh that both codes took, VASP's gap with the supercell's PAW files differs from our DFT code's in HSE06 by +0.002 eV (+0.0%), and in DD-RSH-CAM by +0.007 eV (+0.1%).", "DD-RSH-CAM's share of exact exchange comes from the electronic permittivity in r²SCAN, and wasn't made self-consistent. Fitted to the screening in the random-phase approximation on r²SCAN's bands, its inverse range is 1.49 Å⁻¹.", "The search can still miss a lower structure. In 91 settled defects of a random sample, twelve further random starting structures at each charge that they held lowered the least energy at some Fermi level by over 0.1 eV in 11, in r²SCAN's first supercell. The median of those falls was 0.4 eV (17% of the gap), and the largest 1.9 eV. Counting unstable charges too, 27 of 424 states fell by over 0.1 eV. This record's values include no such further random structures.", "At a charge of +1, the search's last stage replaced its earlier state, for a gain of under 0.5 eV. That earlier state could still be the lower in a larger supercell or a hybrid.", "To scale any error here, 0.1 eV is 1.8% of this crystal's gap in HSE06. The tests and other runs of ours that the methods' notes cite mostly used earlier builds of the programs."], "on r²SCAN": ["Aligned by the mean electrostatic potential, HSE06's valence-band top lies 0.72 eV below r²SCAN's, and its conduction-band bottom 0.40 eV above r²SCAN's, whose gap is 4.59 eV with the supercell's settings. Unless it is said below, a deep level stays put while those edges move, so its depth changes by that edge's shift.", "With r²SCAN, VASP also relaxed the states that are stable or nearly so in a larger supercell, of 144 atoms whose images lie 12.7 Å apart, and corrected them likewise. That changed their energies by −0.12 eV at +1 and +0.04 eV at −1. The results include those changes, while the structures are the first cell's. Any other charge takes the change of the nearest one that was repeated. Counting from the valence-band top, the first cell alone gave (+1/−1) at 1.30 eV.", "The level (+1/−1) takes more than one electron at once (negative U), and there the charge 0 lies 0.63 eV higher with its hole self-trapped (and its self-interaction taken out).", "At a charge of −1, it has 8 O at 2.20 to 2.42 Å, where Zr had 8 O at 2.07 to 2.40 Å. At a charge of +1, it has 8 O at 2.18 to 2.46 Å, where Zr had 8 O at 2.07 to 2.40 Å, and one O atom has moved 1.2 Å towards the defect's site, and two O have formed a bond of 1.49 Å.", "These further numbers aren't settled. The distortion that traps the hole costs 1.41 eV, so that its light would peak at 3.54 eV.", "With the Fermi level at the valence-band top, the formation energy is 2.00 eV at a charge of 0. By these runs that charge is never stable.", "O₂ is taken as no richer than at 1000 K and 1 bar, and all else is at 0 K. With the Fermi level less than 0.01 eV above the valence-band top, or less than 2.95 eV below the conduction-band bottom, its energy is below zero, so it would form until it had pushed the Fermi level back.", "HSE06 often makes so wide a gap too narrow, by a few tenths of an eV or, in the widest, by over 2 eV, so levels may lie further from one edge or both than is given, and one just inside the true gap may be missed. The edges' error also passes into the formation energies of charged states, and of those with a shallow or localised carrier.", "The chemical potentials rest on energies at 0 K in r²SCAN, by our DFT code, of the elements, the host and any competing phases, each relaxed within its symmetry and searched for lower magnetic states in small cells. Those phases were picked from lists of known and predicted crystals by earlier calculations and learned potentials' estimates, so one may have been missed. Unmeasured cells that seem to be only the host with a little of the guest weren't counted.", "The potentials depend on a compound of which our lists have no measured structure. If it isn't really so stable, the defect would usually cost less.", "In our DFT code's runs too the 4f electrons of Er were held in the core, which can put a potential that is counted from the metal some tenths of an eV off.", "Between the charges +1 and −1 this Er's Bader charge changes by only 0.02 e, so the carriers that make that difference probably lie mostly on the host's atoms."], "on HSE06": ["Our DFT code then relaxed the perfect cell and three of the defect's structures in HSE06, on the same lattice. The perfect cell's atoms moved by up to 0.02 Å, which gained 0.02 eV, and the defect's structures were given the same moves beforehand. The valence-band top and the gap of 5.71 eV are HSE06's by our DFT code for the crystal's own cell, whose atoms were relaxed likewise, but on a k-mesh and with its symmetry kept. That hardly changed the gap.", "At each structure's end our DFT code searched for a lower electronic state, with the net spin free. The atoms were held in that search, so it can miss a state that is lower only once they have moved. For the states that count it found none more than 0.03 eV lower.", "With r²SCAN, VASP also relaxed the states that are stable or nearly so in a larger supercell, of 144 atoms whose images lie 12.7 Å apart, and corrected them likewise. That changed their energies by −0.12 eV at +1 and +0.04 eV at −1. HSE06 wasn't run in that cell, and its energies at those charges are given the same changes. Any other charge takes the change of the nearest one that was repeated.", "As the Fermi level rises through the gap, the defect's charge goes from +1 to −1. (+1/−1) lies 1.52 eV above the valence-band top and 4.18 eV below the conduction-band bottom. It takes more than one electron at once (negative U), and there the charge 0 lies 0.82 eV higher.", "Counting from the valence-band top, the study from r²SCAN's energies, in the same gap, has (+1/−1) at 1.38 eV.", "At a charge of −1, it has 8 O at 2.22 to 2.43 Å, where Zr had 8 O at 2.07 to 2.41 Å. At a charge of +1, it has 8 O at 2.20 to 2.46 Å, where Zr had 8 O at 2.07 to 2.41 Å, and one O atom has moved 1.1 Å towards the defect's site, and two O have formed a bond of 1.43 Å.", "The defect's own relaxation in HSE06 gained 0.09 eV at +1, 0.05 eV at 0 and 0.03 eV at −1.", "HSE06 often makes so wide a gap too narrow, by a few tenths of an eV or, in the widest, by over 2 eV, so levels may lie further from one edge or both than is given, and one just inside the true gap may be missed."], "on DD-RSH-CAM": ["Our DFT code then relaxed the perfect cell and three of the defect's structures in DD-RSH-CAM, on the same lattice. The perfect cell's atoms moved by up to 0.03 Å, which gained 0.08 eV, and the defect's structures were given the same moves beforehand. The valence-band top and the gap of 6.64 eV are DD-RSH-CAM's by our DFT code for the crystal's own cell, whose atoms were relaxed likewise, but on a k-mesh and with its symmetry kept. That widened the gap by 0.03 eV. DD-RSH-CAM's share of exact exchange falls from 100% at short range to 20% at long range, which is the inverse of the crystal's electronic permittivity, and is half way between at 0.3 Å. Where a band edge is made of d levels whose shell isn't full, DD-RSH-CAM's gap can be far too wide: by 1 to 3 eV in the monoxides from MnO to NiO (Liu et al., 2020, J. Phys.: Condens. Matter 32, 015502). In our tests it is 0.7 eV too wide in TiO₂, whose shell is empty, and in LiCoO₂, whose cobalt has no moment, it is 6.5 eV where HSE06 gives 4.2.", "At each structure's end our DFT code searched for a lower electronic state, with the net spin free. The atoms were held in that search, so it can miss a state that is lower only once they have moved. For the states that count it found none more than 0.03 eV lower.", "With r²SCAN, VASP also relaxed the states that are stable or nearly so in a larger supercell, of 144 atoms whose images lie 12.7 Å apart, and corrected them likewise. That changed their energies by −0.12 eV at +1 and +0.04 eV at −1. DD-RSH-CAM wasn't run in that cell, and its energies at those charges are given the same changes. Any other charge takes the change of the nearest one that was repeated.", "As the Fermi level rises through the gap, the defect's charge goes from +1 to −1. (+1/−1) lies 2.16 eV above the valence-band top and 4.48 eV below the conduction-band bottom. It takes more than one electron at once (negative U), and there the charge 0 lies 0.79 eV higher.", "Counting from the valence-band top, the study from r²SCAN's energies, in HSE06's gap of 5.7 eV, has (+1/−1) at 1.38 eV. That puts (+1/−1) 4.33 eV below HSE06's conduction-band bottom.", "At a charge of −1, it has 8 O at 2.22 to 2.44 Å, where Zr had 8 O at 2.06 to 2.42 Å. At a charge of +1, it has 8 O at 2.20 to 2.47 Å, where Zr had 8 O at 2.06 to 2.42 Å, and one O atom has moved 1.1 Å towards the defect's site, and two O have formed a bond of 1.42 Å.", "The defect's own relaxation in DD-RSH-CAM gained 0.16 eV at +1, 0.11 eV at 0 and 0.06 eV at −1."]}, "run_times": ["HSE06 single point, with a search for lower states, in our DFT code (60 atoms): 186 s on 8 vCPUs (AMD EPYC).", "HSE06 relaxation, with a search for lower states, in our DFT code, 2 runs (60 atoms): 112 to 1,036 s each on 8 vCPUs (AMD EPYC, Intel Xeon).", "HSE06 band edges of the host in our DFT code (6 atoms): 7 s on 16 vCPUs (AMD EPYC).", "HSE06 relaxation of the host's own cell in our DFT code (6 atoms): 18 s on 8 vCPUs (AMD EPYC).", "HSE06 band edges of the host in our DFT code (6 atoms): 16 s on 8 vCPUs (AMD EPYC).", "HSE06 relaxation, with a search for lower states, in our DFT code, 2 runs (60 atoms): 14 to 19 s each on one H200.", "DD-RSH-CAM single point, with a search for lower states, in our DFT code (60 atoms): 276 s on 8 vCPUs (AMD EPYC).", "DD-RSH-CAM relaxation, with a search for lower states, in our DFT code, 2 runs (60 atoms): 160 to 777 s each on 8 vCPUs (AMD EPYC, Intel Xeon).", "DD-RSH-CAM band edges of the host in our DFT code (6 atoms): 8 s on 16 vCPUs (AMD EPYC).", "DD-RSH-CAM relaxation of the host's own cell in our DFT code (6 atoms): 31 s on 8 vCPUs (Intel Xeon).", "DD-RSH-CAM band edges of the host in our DFT code (6 atoms): 13 s on 8 vCPUs (AMD EPYC).", "DD-RSH-CAM relaxation, with a search for lower states, in our DFT code, 2 runs (60 atoms): 26 to 35 s each on one H200.", "HSE06 single point of a reference in our DFT code, 2 runs (2 atoms): 30 to 41 s each on 8 vCPUs (AMD EPYC).", "r²SCAN single point, with a search for lower states, in our DFT code, 3 runs (60 atoms): 35 to 97 s each on 8 vCPUs (Intel Xeon).", "r²SCAN single point of a reference in our DFT code, 2 runs (2 atoms): 5 to 8 s each on 8 vCPUs (AMD EPYC)."]}